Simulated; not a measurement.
{"fragment": "CHCHCCHCCH", "formula": "C6H4", "face": "Ir(100)", "about": "Part of a network of reactions for the thermal atomic layer deposition of Ir on itself. The slab was cut from the crystal at rev-vdW-DF2's lattice (a = 3.859 Å), and is 7.7 Å thick, with its lowest 60% of atoms held. In rev-vdW-DF2 its surface energy is 22% above that of the lowest face that was tried, (111). In rev-vdW-DF2's tests of this slab with Cl, CO and an adatom, a finer k-mesh than the energies' moved an energy of adsorption by up to 0.009 eV (0.5%), a wider cell (where the site was the same) by 0.02 eV (0.9%), and more held layers by 0.06 eV (3.3%), where the percentages are of those energies' mean size. This face is as it was cut. A real clean Ir(100) takes on a denser, nearly hexagonal top layer, which many adsorbates undo, and which wasn't calculated.", "method": "Plane-wave PAW DFT. rev-vdW-DF2 made the structures and vibrations, from starts that learned potentials proposed, and r²SCAN+rVV10, optB88-vdW and RPBE are single points on those structures. optB88-vdW is close kin to rev-vdW-DF2, so their agreement shows little, and RPBE has no dispersion, so it binds large fragments too weakly. A star marks what is adsorbed. Each fragment is alone in its cell on a clean face, where a film that grows is crowded and rough. Energies are electronic, with no zero-point energy unless they say so. The slab is Ir80, with its lowest 48 atoms held, in a cell of 1.19 nm² by 25 Å, with a dipole correction. Its k-mesh is 2×2 shifted for structures and 3×3 shifted for energies, which are extrapolated from a Gaussian smearing of 0.2 eV. Each energy had a search for lower electronic states. rev-vdW-DF2's also tested for a magnet, and the other methods have spin only where it found one. Free molecules and solids were relaxed in rev-vdW-DF2 too, in cells and meshes of their own, and each method has one cutoff for them and the slab. Atoms count as bonded within 1.22 times the sum of their covalent radii plus 0.1 Å, and hollows of different stacking aren't told apart. Wavenumbers are with the slab held still, so by the reduced mass the stretch of a bond to one of its atoms is too low, by up to about half where that atom is much the lighter.", "search": "The learned potential PET-MAD relaxed 112 starts, which were made by docking it at random sites. It then tried 96 changes to the lowest. Another learned potential relaxed 144 more starts. DFT relaxed 3 of the proposed structures.", "known_errors": ["Against 9 binding energies of H, O and small molecules on Ru, Rh and Ir, derived from measurements, the mean absolute error was 0.33 eV (29% of the mean size) in rev-vdW-DF2, 0.49 (43%) in r²SCAN+rVV10, 0.33 (29%) in optB88-vdW and 0.29 (25%) in RPBE. In rev-vdW-DF2, all of them were too strong. RPBE's error is mostly that of NH₃ and two alkanes, which it binds too weakly or not at all. In rev-vdW-DF2, 7 differences between them of over 0.2 eV (0.61 on average) were 25% off, and 100% had the right sign. So rev-vdW-DF2 missed our pass mark (0.2 eV and 25%, with differences under 50% off and 85% right in sign). Trends between faces are barely tested. No measured case had a halogen, a precursor or a large ligand, or was on Mo or a compound.", "A random 75 early fragments were searched again, about three times as hard and from another seed. In rev-vdW-DF2 that found a state over 0.1 eV lower (3% of a mean formation energy) in 6 of them, by at most 0.8 eV. The larger ones among them had had about 50 to 65 starts on PET-MAD, where later ones have 112."], "first_starts_that_became_something_else_on_PET-MAD": {"CHCCHCCHC* + H*": 12, "CHCCHCCCH* + H*": 4, "cyclo[CCH(CCH)CHCH]*": 3, "cyclo[C(CHCCH)CHCH]*": 3, "others": 7}, "formation_energy_eV": {"reaction": "6 CH4(g) → CHCHCCHCCH* + 10 H2(g)", "rev-vdW-DF2": 4.42, "r²SCAN+rVV10": 4.89, "optB88-vdW": 4.67, "RPBE": 6.68, "range": "2.26 eV, 44% of their mean size (0.47 eV without RPBE)", "signs": "agree"}, "in_rev-vdW-DF2": {"bonded": "C to 2 Ir (×4); C to 1 Ir (×2)", "bonds_to_the_slab_Å": {"C1–Ir(s)": [2.16, 2.17], "C3–Ir(s)": [2.0, 2.13], "C4–Ir(s)": [2.32], "C6–Ir(s)": [2.06, 2.15], "C7–Ir(s)": [2.27], "C9–Ir(s)": [2.1, 2.13]}, "own_bonds_Å": {"C1–C3": 1.47, "C3–C4": 1.45, "C4–C6": 1.5, "C6–C7": 1.45, "C7–C9": 1.48}, "bader_charge_e": -0.8, "bader_charges_e": {"C1": -0.22, "C3": -0.25, "C4": -0.04, "C6": -0.22, "C7": -0.06, "C9": -0.24}, "work_function_eV": {"clean": 5.81, "with_it": 5.02}, "d_band_centre_of_the_bonded_atoms_when_clean_eV": -2.02, "largest_move_of_a_slab_atom_Å": 0.17, "wavenumbers_cm-1": "196 282 309 324 369 417 431 473 487 523 535 591 622 722 737 827 871 934 989 1032 1073 1144 1158 1202 1312 1330 2959 2963 2983 3004", "poses_and_their_eV_above_it_on_the_structures_mesh": [["C to 2 Ir (×4); C to 1 Ir (×2)", 0.0], ["C to 2 Ir (×4); C to 1 Ir (×2)", 0.13], ["C to 2 Ir (×4); C to 1 Ir (×2)", 0.16]], "structure_Å": "C1 0.00 0.00 1.54; H2 -0.06 -0.45 2.54; C3 0.13 1.46 1.41; C4 -0.45 2.67 1.96; H5 -1.13 2.63 2.82; C6 0.04 4.02 1.52; C7 -0.54 5.25 2.00; H8 -1.24 5.21 2.85; C9 -0.07 6.60 1.62; H10 -0.11 7.33 2.45; Ir(s) 1.33 -0.93 0.10; Ir(s) -1.34 -0.90 0.09; Ir(s) 1.49 1.74 -0.03; Ir(s) -1.48 1.80 0.07; Ir(s) 1.42 4.40 0.05; Ir(s) -1.47 4.51 0.07; Ir(s) 1.31 7.12 0.13; Ir(s) -1.38 7.21 0.05"}, "run_times": ["a search for a fragment's poses with the learned potential PET-MAD (90 atoms): 1,258 s on 16 vCPUs (Intel Xeon).", "relaxations with a learned potential, and not DFT (90 atoms): 14 s on one shared H100.", "rev-vdW-DF2 relaxation of a slab, 4 runs (80 to 90 atoms): 58 to 270 s each on 16 vCPUs (AMD EPYC, Intel Xeon).", "rev-vdW-DF2 single point on a slab, with a search for lower electronic states, 3 runs (80 to 90 atoms): 29 to 641 s each on 16 vCPUs (AMD EPYC, Intel Xeon).", "r²SCAN+rVV10 single point on a slab, with a search for lower electronic states, 2 runs (80 to 90 atoms): 193 to 541 s each on 16 vCPUs (AMD EPYC, Intel Xeon).", "optB88-vdW single point on a slab, with a search for lower electronic states, 2 runs (80 to 90 atoms): 49 to 97 s each on 16 vCPUs (AMD EPYC).", "RPBE single point on a slab, with a search for lower electronic states, 2 runs (80 to 90 atoms): 56 to 73 s each on 16 vCPUs (AMD EPYC).", "rev-vdW-DF2 force constants of an adsorbate by finite differences in the DFT code, 2 runs (90 atoms): 902 to 1,009 s each on 16 vCPUs (AMD EPYC)."]}